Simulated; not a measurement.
{"material": "amorphous Zn₃₈Sn₂₉Zr₂₈Ga₅ oxide", "family": "amorphous oxide semiconductors", "design": {"base": "Zn", "second": "Sn", "second_percent": 29, "third": "Ga", "third_percent": 5, "fourth": "Zr", "fourth_percent": 28}, "nominal_atomic_percent": {"Ga": 1.93, "O": 61.46, "Sn": 11.18, "Zn": 14.64, "Zr": 10.79}, "method": "One cell of this glass, which learned potentials quenched from the melt and DFT then relaxed. One cell's values scatter about the glass's. Springs kept the hot anions from pairing. So fast a quench leaves more disorder than a real glass has, and the composition may really crystallise or unmix. VASP then calculated the cells in r²SCAN+rVV10 at one k-point, without spin. A cell counts as relaxed if no force is over 0.15 eV/Å. A learned potential proposes how the ions follow a strain or a field, and directions in which it slides are pinned. That can leave one cell's modulus a fifth too high. The moduli are Voigt's averages, an upper bound. Neighbours are counted within 1.32 times the cation's usual distance to its three nearest anions, and their means are over the cations. The mean bond length averages each kind of bond's median. The formation energy is from the elements' crystals and molecules, whose runs had their own cutoff and k-meshes, with no correction. The electrons' responses are plain r²SCAN's. ε∞ is from our DFT code, by perturbation theory on a 3×3×3 mesh, with the cells as VASP had relaxed them. The ions' part of κ is VASP's, with Born charges from a finite field at one k-point. The spectrum is VASP's, of independent electrons on a 3×3×3 mesh, with the empty bands raised by HSE06's shift. Tauc's line is fitted where α is 30,000 to 200,000 per cm, and no gap is given where it ends well below the cells' lowest transitions. The index is at 633 nm, from our DFT code's ε∞, with that spectrum's dispersion.", "check_against_measurements": {"summary": "Against measurements on dense films and bulk glasses of oxides and oxynitrides, this method's mean error, and its root-mean-square error in a change, were: density 1% low and 5% (45 cases); Young's modulus 18% low and 21% (29 cases); index 1% high and 3% (34 cases); dielectric constant κ 3% low and 37% (76 cases); Tauc gap 13% low and 23% (31 cases, and 1 with no value). Over amorphous materials of all sorts, they were 1% high and 2% for 50 bond lengths, and 1% high and 13% for 53 coordination numbers. No formation energy or thermal conductivity was compared. Those cases had ε∞ from VASP's finite field at one k-point, so the index and κ with our DFT code's ε∞ haven't been compared with measurements.", "properties": {"density": {"bar": "met", "least_change_taken_as_resolved": "12%"}, "Young's modulus": {"bar": "missed, with an error in a change of 21% (23% among films), against a bar of 11% and 64% for predicting no change", "least_change_taken_as_resolved": "26%"}, "refractive index": {"bar": "missed, with an error in a change of 4.1% among films, against a bar of 3.5% and 19% for predicting no change", "least_change_taken_as_resolved": "7%"}, "dielectric constant κ": {"bar": "missed, with an error in a change of 37% (45% among films), against a bar of 15% and 90% for predicting no change", "least_change_taken_as_resolved": "57%"}, "mean bond length": {"bar": "missed, with an error in a change of 2.7% among films, against a bar of 2% and 22% for predicting no change", "least_change_taken_as_resolved": "4%"}, "mean coordination number": {"bar": "missed, with an error in a change of 13% (15% among films), against a bar of 10% and 69% for predicting no change", "least_change_taken_as_resolved": "17%"}}}, "atoms_in_the_cell": {"Ga": 2, "O": 62, "Sn": 11, "Zn": 15, "Zr": 11}, "density_g_per_cm3": 6.034, "youngs_modulus_gpa": 137.595, "mean_coordination": 5.513, "mean_bond_length_angstrom": 2.059, "formation_energy_ev_per_atom": -2.34, "static_dielectric_constant": 17.35, "refractive_index": 2.127, "bulk_modulus_gpa": 138.315, "shear_modulus_gpa": 51.564, "electronic_dielectric_constant": 4.366, "hse06_gap_between_levels_at_gamma_ev": 3.422, "failures": [], "structure_from_the_learned_potential": {"cubic_cell_side_angstrom": 10.688, "positions_angstrom": {"Ga": [[8.5, 7.903, 5.319], [5.175, 2.462, 6.574]], "O": [[3.835, 3.04, 2.515], [8.303, 1.097, 4.433], [4.904, 2.037, 9.948], [8.69, 6.722, 6.789], [0.367, 2.264, 5.058], [8.91, 7.461, 1.272], [10.652, 10.363, 3.544], [7.861, 1.891, 9.735], [3.924, 1.203, 7.327], [1.234, 10.316, 6.991], [2.132, 5.126, 3.127], [4.658, 6.253, 3.482], [3.617, 3.87, 8.36], [5.374, 10.263, 0.118], [6.085, 3.746, 4.188], [9.818, 9.68, 9.011], [5.085, 0.601, 3.149], [1.372, 5.263, 8.382], [1.951, 7.889, 3.756], [7.002, 8.953, 5.803], [3.158, 8.014, 0.317], [2.229, 0.038, 4.667], [8.747, 3.04, 2.792], [6.304, 3.662, 7.344], [6.858, 10.59, 7.889], [7.506, 9.106, 2.896], [9.474, 4.211, 8.098], [9.478, 9.537, 5.986], [9.107, 4.094, 0.338], [6.452, 2.09, 1.64], [9.996, 5.386, 3.119], [0.265, 9.487, 0.945], [9.676, 6.609, 9.663], [4.524, 8.512, 2.565], [3.563, 5.305, 0.904], [0.72, 7.442, 6.14], [0.829, 2.27, 2.173], [9.984, 7.904, 4.02], [4.184, 9.008, 5.379], [3.587, 3.122, 5.633], [2.922, 5.663, 5.504], [4.155, 6.564, 9.183], [9.308, 1.414, 7.186], [1.15, 6.806, 1.132], [6.634, 5.039, 9.727], [6.796, 8.059, 9.093], [1.981, 0.213, 9.453], [1.404, 2.464, 7.588], [6.015, 1.068, 5.708], [5.949, 7.249, 0.704], [5.564, 6.27, 6.652], [2.635, 2.198, 0.306], [1.049, 4.561, 0.154], [0.456, 4.849, 6.012], [8.453, 4.101, 5.434], [4.33, 9.086, 8.225], [1.304, 7.746, 8.859], [10.674, 1.712, 10.029], [7.469, 6.571, 4.326], [6.995, 5.425, 2.001], [2.865, 0.069, 1.829], [9.351, 0.73, 1.65]], "Sn": [[10.033, 1.606, 3.469], [0.101, 0.598, 8.364], [7.929, 4.687, 3.587], [4.921, 8.414, 10.075], [9.921, 3.206, 6.402], [7.876, 0.143, 6.124], [2.187, 3.735, 1.588], [3.724, 9.983, 3.639], [8.288, 2.316, 0.922], [2.328, 4.325, 6.886], [3.129, 1.976, 9.025]], "Zn": [[7.234, 5.316, 6.374], [4.237, 7.113, 5.429], [5.193, 5.152, 8.334], [6.547, 1.739, 3.723], [4.922, 10.256, 6.71], [7.68, 6.644, 10.17], [10.514, 3.594, 9.651], [2.409, 9.255, 8.281], [10.678, 8.335, 10.176], [8.043, 9.431, 8.862], [2.181, 1.386, 5.988], [6.28, 0.805, 9.486], [6.134, 7.993, 7.261], [5.535, 5.177, 0.641], [7.623, 3.593, 8.869]], "Zr": [[6.395, 7.468, 2.675], [1.108, 0.619, 0.867], [9.407, 9.173, 2.351], [10.058, 5.783, 1.097], [4.183, 4.34, 4.018], [2.358, 6.244, 9.967], [0.692, 9.328, 5.177], [3.043, 7.089, 2.169], [0.786, 6.235, 4.382], [4.578, 1.24, 1.232], [10.488, 6.432, 7.724]]}}, "structure_relaxed_by_dft": {"cubic_cell_side_angstrom": 10.676, "positions_angstrom": {"Ga": [[8.484, 7.897, 5.312], [5.162, 2.474, 6.57]], "O": [[3.826, 3.031, 2.511], [8.302, 1.106, 4.435], [4.898, 2.043, 9.93], [8.678, 6.71, 6.785], [0.378, 2.252, 5.064], [8.875, 7.458, 1.257], [10.64, 10.348, 3.549], [7.864, 1.883, 9.718], [3.912, 1.201, 7.322], [1.227, 10.309, 6.982], [2.123, 5.112, 3.123], [4.648, 6.249, 3.491], [3.615, 3.869, 8.336], [5.382, 10.258, 0.113], [6.075, 3.743, 4.185], [9.807, 9.676, 9.02], [5.097, 0.607, 3.142], [1.369, 5.248, 8.374], [1.947, 7.868, 3.752], [6.979, 8.945, 5.798], [3.155, 8.01, 0.318], [2.233, 0.033, 4.652], [8.754, 3.029, 2.786], [6.308, 3.667, 7.338], [6.858, 10.58, 7.876], [7.491, 9.094, 2.912], [9.47, 4.216, 8.086], [9.462, 9.524, 5.985], [9.104, 4.084, 0.335], [6.451, 2.11, 1.631], [9.978, 5.384, 3.105], [0.277, 9.465, 0.957], [9.674, 6.598, 9.659], [4.521, 8.501, 2.567], [3.556, 5.29, 0.906], [0.718, 7.427, 6.132], [0.838, 2.25, 2.175], [9.971, 7.894, 4.013], [4.183, 9.004, 5.374], [3.562, 3.106, 5.617], [2.917, 5.648, 5.491], [4.148, 6.563, 9.179], [9.291, 1.416, 7.177], [1.15, 6.799, 1.122], [6.634, 5.037, 9.722], [6.787, 8.042, 9.087], [1.983, 0.216, 9.449], [1.391, 2.466, 7.592], [6.01, 1.082, 5.701], [5.931, 7.231, 0.707], [5.543, 6.261, 6.639], [2.632, 2.205, 0.302], [1.044, 4.559, 0.152], [0.452, 4.836, 5.998], [8.441, 4.098, 5.423], [4.334, 9.07, 8.21], [1.298, 7.734, 8.836], [10.657, 1.707, 10.034], [7.458, 6.556, 4.32], [6.983, 5.42, 2.0], [2.884, 0.073, 1.819], [9.332, 0.707, 1.657]], "Sn": [[10.033, 1.6, 3.473], [0.093, 0.605, 8.359], [7.929, 4.675, 3.574], [4.923, 8.413, 10.069], [9.9, 3.203, 6.391], [7.864, 0.145, 6.114], [2.171, 3.726, 1.589], [3.739, 9.979, 3.634], [8.298, 2.3, 0.914], [2.316, 4.321, 6.873], [3.118, 1.983, 9.012]], "Zn": [[7.218, 5.318, 6.357], [4.221, 7.109, 5.415], [5.196, 5.154, 8.331], [6.547, 1.75, 3.724], [4.919, 10.255, 6.698], [7.667, 6.65, 10.193], [10.52, 3.587, 9.626], [2.412, 9.244, 8.26], [0.002, 8.325, 10.175], [8.033, 9.411, 8.851], [2.186, 1.391, 5.966], [6.279, 0.809, 9.467], [6.097, 7.985, 7.259], [5.533, 5.142, 0.648], [7.625, 3.596, 8.863]], "Zr": [[6.382, 7.45, 2.677], [1.123, 0.603, 0.866], [9.382, 9.172, 2.348], [10.042, 5.775, 1.078], [4.17, 4.332, 4.013], [2.353, 6.243, 9.953], [0.701, 9.314, 5.179], [3.04, 7.079, 2.16], [0.771, 6.224, 4.371], [4.585, 1.256, 1.225], [10.47, 6.423, 7.718]]}}, "run_times": ["r²SCAN response to a field in our DFT code, 4 runs (99 to 101 atoms): 27 to 31 s each on one H100."]}